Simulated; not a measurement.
{"formula": "Mg7Si8O22(O2)", "space_group": "C2/m", "property": "refractive index and optical absorption", "method": {"name": "r²SCAN by independent particles, moved to HSE06's gap, without excitons, local fields, phonons or spin–orbit coupling", "program": "dft", "known_error": "In our tests on 54 crystals with direct gaps over 1.2 eV, it missed the refractive index measured below the gap by 3% on average, while Abbe numbers were about a quarter too high, and absorption near the edge was often only half the measured."}, "notes": ["Coordinates of k are in the reciprocal axes of the conventional cell.", "The remaining notes are on the crystal's structure and ground state.", "The gap in r²SCAN is typically 20 to 30% too narrow, by our tests."], "structure": {"cell": {"a": 9.611, "b": 18.12, "c": 5.268, "beta": 100.28}, "sites": [["Mg", "2a", 0, 0, 0], ["Mg", "4g", 0, 0.1799, 0], ["Mg", "4h", 0, 0.0999, 0.5], ["Mg", "4h", 0, 0.2638, 0.5], ["Si", "8j", 0.2062, 0.3288, 0.2451], ["Si", "8j", 0.2179, 0.4155, 0.7543], ["O", "4i", 0.0673, 0, 0.6089], ["O", "4i", 0.3351, 0, 0.2918], ["O", "8j", 0.1119, 0.0896, 0.1893], ["O", "8j", 0.1178, 0.254, 0.2207], ["O", "8j", 0.1221, 0.1786, 0.7038], ["O", "8j", 0.1526, 0.3654, 0.5018], ["O", "8j", 0.157, 0.3822, -0.0025]], "relaxed_in": "r²SCAN", "starting_structure": "a calculated one from the Alexandria database"}, "values": {"refractive_index_at_long_wavelengths": 1.56, "electronic_permittivity": 2.42, "refractive_index_at_589_nm": 1.57, "refractive_index_at_589_nm_by_polarisation": {"at 32° from c": 1.56, "along b": 1.56, "at 43° from a": 1.58}, "birefringence_at_long_wavelengths": 0.022, "birefringence_at_589_nm": 0.023, "abbe_number": 86, "onset_of_direct_absorption_at_1_per_μm_eV": 5.7, "onset_above_band_gap_eV": 0.01, "onset_of_direct_absorption_at_10_per_μm_eV": 8.95, "direct_absorption_at_589_nm_per_μm": 0, "efficiency_of_an_ideal_solar_cell_0.5_μm_thick_by_direct_absorption_percent": 0.0}, "ground_state": {"method": "r²SCAN", "program": "dft", "energy_above_hull_meV_per_atom": 50, "magnetic_order": "none"}, "notes_on_the_results": {"notes": ["Every transition is moved up by 1.66 eV, which makes the least direct gap 5.68 eV, as in HSE06. That is also its band gap.", "The transition across r²SCAN's least direct gap, at a point near k = (0.43, 0, 0.06), is weak: its Kane energy 2|p|²/m is 0.02 eV, as a mean over polarisations. No transition at that point up to 3.0 eV higher has a mean Kane energy of 1 eV.", "Some polarisation reaches 1 per μm at 5.68 eV, and each has done so by 7.49 eV. But they don't all reach it at once until 7.68 eV.", "Up to 13 eV, the mean ε₂, smoothed, has a peak of 1.9 at 10.2 eV.", "The onsets share the error of HSE06's gap. In our tests on crystals other than halides to which it gave 4 to 6 eV, HSE06 missed 14 measured band gaps by 0.4 eV on average, nearly always too narrow, and 28 edges of absorption by as much, either way."]}, "run_times": {"this_property": ["HSE06 single point with band energies (39 atoms, 10 k-points, bands at 5 k-points): 27 s on 16 vCPUs (AMD EPYC).", "r²SCAN single point with independent-particle optics, 2 runs (39 atoms, 45 k-points): 15 s (1 k-point for the optics, 63 empty bands) and 7.9 min (104 empty bands) on 16 vCPUs (AMD EPYC).", "Together these used 2.3 vCPU-hours."]}}